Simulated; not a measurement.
{"formula": "BAsO3", "space_group": "P-1", "property": "electric field gradients and quadrupole couplings", "method": {"name": "r²SCAN+rVV10", "program": "dft", "known_error": "In our tests on 74 crystals, 83 quadrupole couplings of various elements lay typically 10% from the measured ones, and within 25% four times in five, though small ones can be far off."}, "notes": ["The gradients are for atoms at rest. Vzz is the tensor's principal value of largest size. A coupling is the size of eQVzz/h, for the isotope's tabulated quadrupole moment Q (Stone, IAEA, INDC(NDS)-0833, 2021). A site's number counts its element's sites in the structure's order.", "The remaining notes are on the crystal's structure and ground state.", "The gap in r²SCAN+rVV10 is typically 20 to 30% too narrow, by our tests."], "structure": {"cell": {"a": 4.592, "b": 4.781, "c": 5.868, "alpha": 82.52, "beta": 75.18, "gamma": 87.81}, "sites": [["B", "2i", 0.2062, 0.0171, 0.2176], ["As", "2i", 0.2925, 0.3212, 0.7677], ["O", "2i", 0.0134, 0.7991, 0.3297], ["O", "2i", 0.1164, 0.2457, 0.0822], ["O", "2i", 0.497, 0.0069, 0.2392]], "relaxed_in": "r²SCAN+rVV10", "starting_structure": "a calculated one from the Alexandria database"}, "values": {"sites": {"B": {"Vzz_1e21_V_per_m2": 2.74, "asymmetry": 0.06, "isotope": "11B", "quadrupole_coupling_size_MHz": 2.69, "highest_NQR_line_MHz": 1.35}, "As": {"Vzz_1e21_V_per_m2": -28.6, "asymmetry": 0.11, "Vzz_axis": "at 60° to its shortest bond (to O)", "isotope": "75As", "quadrupole_coupling_size_MHz": 215, "highest_NQR_line_MHz": 108}, "O1": {"Vzz_1e21_V_per_m2": 10.6, "asymmetry": 0.39, "isotope": "17O", "quadrupole_coupling_size_MHz": 6.56, "highest_NQR_line_MHz": 1.91}, "O2": {"Vzz_1e21_V_per_m2": 11.1, "asymmetry": 0.74, "isotope": "17O", "quadrupole_coupling_size_MHz": 6.84, "highest_NQR_line_MHz": 1.89}, "O3": {"Vzz_1e21_V_per_m2": 9.95, "asymmetry": 0.65, "isotope": "17O", "quadrupole_coupling_size_MHz": 6.16, "highest_NQR_line_MHz": 1.73}}}, "ground_state": {"method": "r²SCAN+rVV10", "program": "dft", "energy_above_hull_meV_per_atom": 59, "magnetic_order": "none"}, "notes_on_the_results": {"notes": ["By Löwdin's projections, As's p orbital along the axis of Vzz holds 0.96 electrons, and the two across it 0.54 each on average. These counts move charge from anions to cations, so they compare only between sites with like neighbours, and to about 0.03 electron. In our tests such counts followed large changes of a gradient, but not always those of about 10%.", "The remaining notes are on the crystal's structure and ground state.", "Another structure of this formula, one from OQMD in space group P2_1/c, whose strongest bonds, judged by their lengths, form layers, lies 15 meV per atom below the crystal."]}, "run_times": {"this_property": ["r²SCAN+rVV10 single point with electric field gradients (10 atoms, 320 k-points): 8 s on 16 vCPUs (AMD EPYC).", "r²SCAN+rVV10 single point (10 atoms, 320 k-points): 11 s on 16 vCPUs (AMD EPYC).", "Together these used 5.1 vCPU-minutes."]}}